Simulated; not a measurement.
{"material": "amorphous Si₆₈Sr₂₇Al₅ oxynitride with 61% N", "family": "silicate glasses and oxynitrides", "design": {"base": "Si", "second": "Sr", "second_percent": 27, "third": "Al", "third_percent": 5, "fourth": null, "fourth_percent": 0, "nitrogen": 61}, "nominal_atomic_percent": {"Al": 2.17, "N": 34.55, "O": 22.09, "Si": 29.48, "Sr": 11.71}, "method": "One cell of this glass, which learned potentials quenched from the melt and DFT then relaxed. One cell's values scatter about the glass's. Springs kept the hot anions from pairing. So fast a quench leaves more disorder than a real glass has, and the composition may really crystallise or unmix. VASP then calculated the cells in r²SCAN+rVV10 at one k-point, without spin. A cell counts as relaxed if no force is over 0.15 eV/Å. A learned potential proposes how the ions follow a strain or a field, and directions in which it slides are pinned. That can leave one cell's modulus a fifth too high. The moduli are Voigt's averages, an upper bound. Neighbours are counted within 1.32 times the cation's usual distance to its three nearest anions, and their means are over the cations. The mean bond length averages each kind of bond's median. The formation energy is from the elements' crystals and molecules, whose runs had their own cutoff and k-meshes, with no correction. The electrons' responses are plain r²SCAN's. The spectrum is of independent electrons on a finer mesh, with the empty bands raised by HSE06's shift. Tauc's line is fitted where α is 30,000 to 200,000 per cm, and no gap is given where it ends well below the cells' lowest transitions. The index is at 633 nm, from ε∞ in a finite field, with that spectrum's dispersion.", "check_against_measurements": {"summary": "Against measurements on dense films and bulk glasses of oxides and oxynitrides, this method's mean error, and its root-mean-square error in a change, were: density 1% low and 5% (45 cases); Young's modulus 18% low and 21% (29 cases); index 1% high and 3% (34 cases); dielectric constant κ 3% low and 37% (76 cases); Tauc gap 13% low and 23% (31 cases, and 1 with no value). Over amorphous materials of all sorts, they were 1% high and 2% for 50 bond lengths, and 1% high and 13% for 53 coordination numbers. No formation energy or thermal conductivity was compared.", "properties": {"density": {"bar": "met", "least_change_taken_as_resolved": "12%"}, "Young's modulus": {"bar": "missed, with an error in a change of 21% (23% among films), against a bar of 11% and 64% for predicting no change", "least_change_taken_as_resolved": "26%"}, "refractive index": {"bar": "missed, with an error in a change of 4.1% among films, against a bar of 3.5% and 19% for predicting no change", "least_change_taken_as_resolved": "7%"}, "dielectric constant κ": {"bar": "missed, with an error in a change of 37% (45% among films), against a bar of 15% and 90% for predicting no change", "least_change_taken_as_resolved": "45%"}, "Tauc gap": {"bar": "missed, with an error in a change of 23%, against a bar of 9% and 39% for predicting no change", "least_change_taken_as_resolved": "26%"}, "mean bond length": {"bar": "missed, with an error in a change of 2.7% among films, against a bar of 2% and 22% for predicting no change", "least_change_taken_as_resolved": "4%"}, "mean coordination number": {"bar": "missed, with an error in a change of 13% (15% among films), against a bar of 10% and 69% for predicting no change", "least_change_taken_as_resolved": "17%"}}}, "atoms_in_the_cell": {"Al": 2, "N": 34, "O": 22, "Si": 29, "Sr": 12}, "density_g_per_cm3": 3.472, "youngs_modulus_gpa": 140.685, "mean_coordination": 4.977, "mean_bond_length_angstrom": 2.132, "formation_energy_ev_per_atom": -1.922, "static_dielectric_constant": 10.172, "refractive_index": 1.875, "tauc_gap_ev": 4.541, "bulk_modulus_gpa": 97.097, "shear_modulus_gpa": 55.893, "electronic_dielectric_constant": 3.42, "hse06_gap_between_levels_at_gamma_ev": 3.801, "failures": [], "structure_from_the_learned_potential": {"cubic_cell_side_angstrom": 10.966, "positions_angstrom": {"Al": [[1.521, 3.192, 2.609], [8.913, 3.84, 4.451]], "N": [[2.208, 4.375, 4.064], [10.855, 10.753, 5.271], [3.386, 3.758, 9.004], [0.28, 6.629, 10.912], [4.403, 5.54, 2.663], [3.463, 5.041, 6.614], [1.244, 3.389, 6.764], [8.303, 6.855, 6.901], [5.979, 5.683, 6.004], [8.36, 3.798, 0.063], [8.129, 5.632, 4.323], [10.524, 4.744, 4.702], [3.136, 7.214, 4.395], [7.26, 1.769, 7.333], [10.308, 3.413, 9.045], [10.001, 6.9, 2.499], [5.272, 9.664, 2.67], [3.018, 6.046, 10.518], [4.339, 0.534, 0.697], [10.95, 4.31, 1.732], [5.302, 4.715, 10.954], [2.149, 8.238, 9.005], [3.239, 3.175, 1.63], [1.559, 1.285, 1.489], [10.055, 2.035, 0.661], [0.713, 2.273, 4.104], [7.591, 8.485, 9.048], [6.577, 9.569, 0.372], [9.055, 9.345, 6.773], [3.789, 9.877, 5.064], [10.029, 1.415, 7.271], [10.808, 7.345, 7.787], [1.694, 8.661, 6.268], [6.082, 3.268, 1.753]], "O": [[10.143, 0.505, 2.857], [3.81, 2.273, 6.731], [8.521, 3.073, 2.765], [2.309, 8.466, 0.648], [6.429, 8.901, 6.383], [9.103, 2.037, 4.979], [4.866, 8.675, 9.482], [3.607, 0.928, 3.278], [1.67, 6.35, 2.346], [3.589, 10.3, 7.958], [6.459, 2.067, 4.244], [5.114, 5.953, 8.635], [8.576, 1.193, 9.686], [6.343, 2.435, 9.882], [0.334, 10.117, 7.993], [10.744, 10.31, 0.667], [1.452, 1.618, 8.777], [6.951, 0.776, 1.925], [4.092, 7.738, 6.995], [8.361, 3.962, 6.291], [10.248, 7.436, 5.039], [6.235, 10.94, 8.949]], "Si": [[3.016, 3.607, 7.351], [9.37, 2.546, 10.152], [8.649, 2.271, 6.625], [9.746, 6.187, 4.019], [4.145, 5.119, 9.705], [4.617, 4.244, 1.579], [0.203, 6.07, 1.584], [6.923, 2.182, 2.732], [7.622, 8.484, 7.367], [3.688, 8.749, 8.366], [9.734, 7.759, 6.574], [10.195, 10.648, 6.822], [4.178, 10.418, 3.588], [3.266, 1.432, 1.646], [4.73, 5.996, 7.061], [7.626, 5.59, 5.971], [6.369, 9.404, 9.707], [3.152, 8.382, 5.567], [5.758, 10.685, 1.33], [10.907, 0.765, 1.409], [6.603, 3.572, 0.123], [0.92, 3.691, 4.999], [9.5, 3.453, 1.433], [2.872, 5.86, 3.39], [0.987, 8.579, 7.784], [1.871, 7.273, 10.563], [7.166, 1.338, 8.925], [0.291, 2.443, 7.985], [10.48, 1.108, 4.342]], "Sr": [[4.575, 7.607, 0.884], [9.015, 8.752, 0.4], [5.766, 0.225, 6.196], [1.469, 3.864, 10.547], [5.911, 7.499, 4.224], [1.772, 10.478, 10.338], [0.687, 8.824, 3.419], [9.377, 5.843, 9.208], [4.708, 3.702, 4.79], [2.141, 0.48, 6.28], [1.359, 6.118, 6.213], [4.098, 1.451, 9.251]]}}, "structure_relaxed_by_dft": {"cubic_cell_side_angstrom": 10.954, "positions_angstrom": {"Al": [[1.533, 3.174, 2.596], [8.883, 3.826, 4.447]], "N": [[2.202, 4.377, 4.049], [10.825, 10.732, 5.264], [3.386, 3.755, 8.991], [0.283, 6.628, 10.898], [4.4, 5.543, 2.654], [3.446, 5.034, 6.598], [1.242, 3.382, 6.751], [8.283, 6.841, 6.894], [5.956, 5.675, 5.983], [8.359, 3.798, 0.068], [8.103, 5.614, 4.316], [10.498, 4.736, 4.702], [3.14, 7.206, 4.387], [7.242, 1.748, 7.33], [10.287, 3.414, 9.022], [9.971, 6.893, 2.495], [5.283, 9.65, 2.683], [3.016, 6.039, 10.511], [4.344, 0.522, 0.7], [0.004, 4.314, 1.733], [5.302, 4.712, 10.936], [2.155, 8.226, 8.987], [3.258, 3.177, 1.627], [1.564, 1.313, 1.496], [10.058, 2.047, 0.658], [0.717, 2.264, 4.101], [7.584, 8.453, 9.053], [6.581, 9.541, 0.394], [9.032, 9.323, 6.776], [3.771, 9.879, 5.063], [10.008, 1.404, 7.268], [10.803, 7.327, 7.775], [1.681, 8.65, 6.244], [6.094, 3.277, 1.753]], "O": [[10.138, 0.503, 2.845], [3.796, 2.265, 6.72], [8.524, 3.067, 2.757], [2.308, 8.469, 0.633], [6.395, 8.881, 6.401], [9.103, 2.035, 4.979], [4.865, 8.651, 9.479], [3.616, 0.94, 3.277], [1.662, 6.371, 2.349], [3.604, 10.29, 7.939], [6.479, 2.107, 4.254], [5.097, 5.948, 8.613], [8.573, 1.182, 9.687], [6.346, 2.439, 9.869], [0.337, 10.098, 7.98], [10.751, 10.313, 0.643], [1.45, 1.626, 8.767], [6.956, 0.776, 1.938], [4.068, 7.722, 6.979], [8.338, 3.951, 6.295], [10.222, 7.42, 5.032], [6.228, 10.916, 8.969]], "Si": [[3.002, 3.602, 7.341], [9.363, 2.544, 10.141], [8.629, 2.263, 6.625], [9.718, 6.167, 4.012], [4.142, 5.115, 9.694], [4.627, 4.249, 1.573], [0.202, 6.072, 1.584], [6.93, 2.192, 2.732], [7.599, 8.46, 7.372], [3.691, 8.736, 8.362], [9.714, 7.741, 6.574], [10.169, 10.627, 6.82], [4.174, 10.406, 3.586], [3.279, 1.437, 1.645], [4.71, 5.994, 7.04], [7.603, 5.574, 5.965], [6.369, 9.376, 9.717], [3.148, 8.378, 5.552], [5.768, 10.67, 1.342], [10.904, 0.774, 1.4], [6.606, 3.578, 0.124], [0.913, 3.689, 4.98], [9.505, 3.464, 1.429], [2.867, 5.861, 3.377], [0.992, 8.561, 7.767], [1.871, 7.266, 10.542], [7.162, 1.325, 8.925], [0.283, 2.444, 7.965], [10.469, 1.104, 4.335]], "Sr": [[4.549, 7.626, 0.903], [9.043, 8.734, 0.393], [5.716, 0.213, 6.228], [1.464, 3.856, 10.522], [5.925, 7.468, 4.186], [1.782, 10.47, 10.309], [0.665, 8.844, 3.481], [9.367, 5.836, 9.185], [4.688, 3.697, 4.772], [2.124, 0.481, 6.281], [1.354, 6.107, 6.179], [4.102, 1.46, 9.244]]}}, "run_times": ["melt and quench on the learned potential PET-MAD-S 1.6 (with VASP's single points, to correct its pressure), 6 runs (97 to 102 atoms): 4,853 to 10,053 s each on 4 vCPUs (AMD EPYC, Intel Xeon).", "r²SCAN+rVV10 relaxation in VASP, 6 runs (97 to 102 atoms): 340 to 6,480 s each on 16 vCPUs (AMD EPYC).", "r²SCAN response to a field in VASP, 4 runs (97 to 99 atoms): 734 to 1,441 s each on 16 vCPUs (AMD EPYC, Intel Xeon).", "r²SCAN+rVV10 force constants in VASP, 4 runs (97 to 99 atoms): 425 to 797 s each on 16 vCPUs (AMD EPYC, Intel Xeon).", "r²SCAN+rVV10 elastic constants in VASP, 6 runs (97 to 102 atoms): 717 to 1,684 s each on 16 vCPUs (AMD EPYC, Intel Xeon).", "HSE06 levels in VASP, 4 runs (97 to 99 atoms): 137 to 174 s each on 16 vCPUs (AMD EPYC, Intel Xeon).", "r²SCAN optical spectrum in VASP, 4 runs (97 to 99 atoms): 447 to 709 s each on 16 vCPUs (AMD EPYC, Intel Xeon)."]}